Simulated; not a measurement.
{"formula": "Ag2Au7Ga2", "space_group": "Immm", "property": "plasma frequency and Fermi velocity", "method": {"name": "r²SCAN", "program": "The DFT code and BoltzTraP2 26.3.1", "known_error": "In our tests on 28 metals, its plasma frequencies missed the measured ones by 13% in the median and were mostly too high, most of all in the magnets Fe and FeSn, at 1.7 and 2.6 times the measured."}, "notes": ["BoltzTraP2 interpolated the bands from 1258 irreducible k-points. The sums over the Fermi surface are at 300 K, without spin–orbit coupling. The plasma frequency is Drude's, unscreened. All electrons are taken to have one mean free path λ, which isn't calculated. Correlations that make electrons heavier are left out."], "values": {"plasma_frequency_eV": 5.92, "rms_fermi_velocity_1e5_m_per_s": 9.81, "resistivity_times_mean_free_path_1e-16_ohm_m2": 14.5, "lowest_plasma_frequency_eV": 5.42, "highest_plasma_frequency_eV": 6.61, "resistivity_times_mean_free_path_along_best_axis_1e-16_ohm_m2": 12.4, "resistivity_times_mean_free_path_along_worst_axis_1e-16_ohm_m2": 16.9}, "structure": {"cell": {"a": 3.566, "b": 8.768, "c": 12.442}, "sites": [["Ag", "4i", 0, 0, 0.1953], ["Au", "2b", 0, 0.5, 0.5], ["Au", "4j", 0.5, 0, 0.3838], ["Au", "8l", 0, 0.2519, 0.3422], ["Ga", "4g", 0, 0.2444, 0]], "relaxed_in": "r²SCAN", "starting_structure": "a calculated one from the Alexandria database"}, "ground_state": {"method": "r²SCAN", "program": "dft", "energy_above_hull_meV_per_atom": 21, "magnetic_order": "none"}, "notes_on_the_results": {"notes": ["The plasma frequency is 6.61 eV along b, 5.66 along a and 5.42 along c, with a root mean square of 5.92. On their own k-mesh, these sums have 0.25 states per eV and atom at the Fermi level.", "The resistivity times λ is 12.4 × 10⁻¹⁶ Ω m² along b, 15.0 along a and 16.9 along c, with a harmonic mean of 14.5."]}, "run_times": {"this_property": ["r²SCAN single point with band energies, 8 runs (11 atoms, 288 k-points): from 9 s (bands at 78 k-points) to 29 s (bands at 320 k-points) on 16 vCPUs (AMD EPYC), summing to 3.1 min.", "BoltzTraP2, band interpolation and Boltzmann transport, 4 runs (11 atoms, 5 bands): from 10 s (485 irreducible k-points) to 19 s (1,258 irreducible k-points) on 4 vCPUs (AMD EPYC), summing to 58 s.", "Together these used 53 vCPU-minutes."]}}